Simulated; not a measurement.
{"formula": "Ru4Zn3", "space_group": "I4/mmm", "property": "orbital make-up of the electronic states", "method": {"name": "r²SCAN, with Löwdin's projections of the states", "program": "our DFT code", "known_error": "In our tests on 61 crystals, our DFT code and VASP agreed within 0.05 eV on a centre and 1 point on a share nine times in ten, but another choice of orbitals often changes a share by 10 to 60% of itself, and typically moves a centre by 0.1 eV, or by 0.3 for an early metal's d and 0.7 for a metal's p."}, "notes": ["Our DFT code projects the states on free atoms' orbitals, made orthogonal by Löwdin's method, and our own script averages over energy, so counts and shares are approximate.", "A shell's centre is the mean energy of the middle 80% of its filled states, over all its element's atoms, and its marks are the means around their 10% and 90% points. Its count includes its share of the bonds, so a formally empty shell has one too.", "In our tests against measurement (in arXiv:1505.05245 and arXiv:2007.11150), r²SCAN put the d states of Zn and Cd 1.6 to 3.2 eV too high.", "Energies are from the Fermi level, and states are counted down to −12 eV, or −17 for Zn 3d. A shell may have gaps between its marks, so its centre is a mean and needn't be a level. Weight in a distant band can pull a mark far out, and the centre too.", "Densities of states are of both spins, and are converged to about 5%, except beside narrow peaks and in dips. Those at the Fermi level are averaged over about 0.1 eV, so beside a steep edge they take in its tail.", "The rest of the states lies in shells that aren't named, such as most elements' outer s, or in no orbital, as between the atoms. Most metals' empty p shells aren't projected on, so their neighbours' counts and shares take in part of that weight."], "structure": {"cell": {"a": 2.787, "c": 24.422}, "sites": [["Ru", "4e", 0, 0, 0.1423], ["Ru", "4e", 0, 0, 0.4252], ["Zn", "2a", 0, 0, 0], ["Zn", "4e", 0, 0, 0.286]], "relaxed_in": "r²SCAN", "starting_structure": "a calculated one from the Alexandria database"}, "values": {"filled_shells": {"Ru 4d": {"electrons_per_atom": 7.4, "centre_eV": -3.05, "lower_mark_eV": -5.5, "upper_mark_eV": -0.9}, "Zn 3d": {"electrons_per_atom": 10.0, "centre_eV": -7.63, "lower_mark_eV": -8.4, "upper_mark_eV": -6.8}}, "states_at_the_fermi_level_per_eV_per_atom": 0.59, "mean_states_per_eV_per_atom_in_ranges_from_the_fermi_level": {"−1.5 to 0 eV": 0.64, "−0.3 to 0 eV": 0.52, "0 to 0.3 eV": 0.57, "0 to 1.5 eV": 0.81}, "shares_at_the_fermi_level_percent": {"Ru 4d": 85, "Zn 3d": 1, "the rest": 14}, "states_at_the_fermi_level_per_eV_per_atom_of_its_element": {"Ru 4d": 0.87, "Zn 3d": 0.008}}, "ground_state": {"method": "r²SCAN", "program": "our DFT code", "energy_above_hull_meV_per_atom": 52, "magnetic_order": "none"}, "notes_on_the_results": {"notes": ["Within 1.5 eV of the Fermi level the density of states, per eV and atom and averaged over about 0.1 eV, is highest (1.07) at +1.05 eV. It stays above half of that from +0.12 to +1.43 eV. Within 1.5 eV of the Fermi level it is lowest (0.40) at −0.45 eV."]}, "run_times": {"this_property": ["Our DFT code, r²SCAN single point with density of states (7 atoms, 13×13×13 k-mesh, 24×24×24 k-mesh for the density of states): 30 s on 16 vCPUs (AMD EPYC)."]}}